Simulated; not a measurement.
{"formula": "NaCdSbTe3", "space_group": "P2_1/m", "property": "relaxed structure and formation energy", "method": {"name": "r²SCAN+rVV10", "program": "dft"}, "notes": ["A learned potential took the relaxation's first steps, and DFT finished it. No distortion of lower symmetry was looked for, except any that an order of spins or orbitals brings, so the crystal may be unstable against one.", "The values with spin–orbit coupling rest on a further run, with no atom moved. All the others leave it out.", "The hull is built from a list of measured and predicted phases of these elements, in the same method. Most of those were relaxed by a learned potential and then loosely by DFT, which in a few left the potential's cell as it was.", "A label such as Te1 counts that element's sites, in the structure's order.", "The formation energy is relative to bcc Na, hcp Cd, rhombohedral Sb and trigonal Te.", "Our list of phases has no other structure of this formula, so none was compared.", "The gap in r²SCAN+rVV10 is typically 20 to 30% too narrow, by our tests.", "With spin–orbit coupling a gap in r²SCAN+rVV10 is usually too narrow, so it needn't be nearer the real one than the gap without."], "structure": {"cell": {"a": 8.821, "b": 4.41, "c": 10.212, "beta": 102.1}, "sites": [["Na", "2e", 0.1975, 0.25, 0.2472], ["Cd", "2e", 0.0887, 0.25, 0.6034], ["Sb", "2e", 0.67, 0.25, 0.1306], ["Te", "2e", 0.0934, 0.25, 0.8797], ["Te", "2e", 0.5752, 0.25, 0.8458], ["Te", "2e", 0.752, 0.25, 0.4829]], "relaxed_in": "r²SCAN+rVV10", "before_relaxation": {"source": "a calculated one from the Alexandria database", "space_group": "P2_1/m", "cell": {"a": 9.132, "b": 4.463, "c": 10.23, "beta": 101.65}, "sites": [["Na", "2e", 0.1904, 0.25, 0.2354], ["Cd", "2e", 0.088, 0.25, 0.6044], ["Sb", "2e", 0.6664, 0.25, 0.1318], ["Te", "2e", 0.1048, 0.25, 0.8855], ["Te", "2e", 0.5717, 0.25, 0.8452], ["Te", "2e", 0.7608, 0.25, 0.4869]]}}, "values": {"formation_energy_eV_per_atom": -0.476, "energy_above_hull_meV_per_atom": 51, "cohesive_energy_eV_per_atom": 2.6, "band_gap_eV": 1.22, "gap_is_direct": false, "least_direct_gap_eV": 1.41, "density_g_per_cm3": 5.47, "volume_Å3_per_atom": 32.37, "magnetic_order": "none", "formation_energy_with_spin_orbit_eV_per_atom": -0.468, "band_gap_with_spin_orbit_eV": 1.09, "least_direct_gap_with_spin_orbit_eV": 1.2, "dimensions_of_bonding": 3, "is_polar": false, "nearest_neighbours_Å": {"Cd–Te": 2.81, "Sb–Te": 2.85, "Na–Te": 3.25}, "neighbours": {"Na": "7 Te at 3.25 to 3.67 Å", "Cd": "4 Te (1 at 2.81, 2 at 2.85 and 1 at 2.97 Å) and 2 Cd at 3.22 Å [CdTe₄ tetrahedron, angles 101 to 114°]", "Sb": "6 Te (5 at 2.85 to 3.13 and 1 at 3.52 Å)", "Te1": "1 Cd at 2.81 Å, 2 Sb at 3.05 Å and 3 Na (2 at 3.43 and 1 at 3.67 Å)", "Te2": "3 Sb (1 at 2.85 and 2 at 3.13 Å) and 2 Na at 3.25 Å", "Te3": "3 Cd (2 at 2.85 and 1 at 2.97 Å), 2 Na at 3.48 Å and 1 Sb at 3.52 Å"}, "shortest_distances_of_other_pairs_Å": {"Cd–Sb": 3.79, "Na–Cd": 3.9}, "lowest_mixture_of_other_formulas": [{"formula": "NaSbTe2", "space_group": "R-3m", "share_of_atoms": 0.667, "formation_energy_eV_per_atom": -0.532, "structure_is_from": "the Materials Project"}, {"formula": "CdTe", "space_group": "F-43m", "share_of_atoms": 0.333, "formation_energy_eV_per_atom": -0.517, "structure_is_from": "the Materials Project"}], "energy_above_that_mixture_meV_per_atom": 51}, "notes_on_the_results": {"notes": ["Through its 7 Te, Na shares faces with 2 Na, edges with 2 Na, 3 Cd and 4 Sb, and corners with 3 Cd and 6 Sb. Through its 4 Te, Cd shares edges with 3 Na, 2 Cd and 2 Sb, and corners with 3 Na, 2 Cd (Cd–Te–Cd 101°) and 1 Sb. Through its 6 Te, Sb shares edges with 4 Na, 2 Cd and 4 Sb, and corners with 6 Na and 1 Cd.", "No moments survive from a start with parallel spins.", "The band gap is indirect, from a point near k = (0.17, 0.17, 0.33) to the zone-boundary point k = (0.5, 0, 0). The least direct gap lies at a point near k = (0.47, 0, 0.13). Here k is in the reciprocal axes of the conventional cell."], "on_the_method": {"known_error": "On compounds with a large volume per atom in our tests, it missed measured formation enthalpies by 0.06 eV per atom and volumes by 1.7% on average. Its competing phases and elements may have used any of our builds. Put on one zero, their energies agreed within 0.13 meV per atom in nine of ten, but about one magnetic run in fifty ended in another state."}}, "run_times": {"relaxation_and_ground_state": ["The learned potential PET-MAD, first guess at the structure, which DFT may not use (12 atoms): 12 s on 4 vCPUs (AMD EPYC).", "r²SCAN+rVV10 single point, 2 runs (12 atoms): 9 s (18 k-points) and 30 s (30 k-points, spin-polarised) on 4 vCPUs (Intel Xeon).", "r²SCAN+rVV10 single point (12 atoms, 100 k-points): 9 s on 16 vCPUs (Intel Xeon).", "r²SCAN+rVV10 relaxation (12 atoms, 30 k-points, 11 steps): 23 s on 16 vCPUs (Intel Xeon).", "r²SCAN+rVV10 single point with band energies, 2 runs (12 atoms, 30 k-points): 7 s (bands at 35 k-points) and 14 s (bands at 70 k-points) on 16 vCPUs (Intel Xeon).", "r²SCAN+rVV10 single point with band energies (12 atoms, 30 k-points, bands at 10 k-points): 17 s on 4 vCPUs (Intel Xeon).", "r²SCAN+rVV10+SOC single point with band energies, 2 runs (12 atoms, 18 k-points): 27 s (with a search for the band edges over many further k-points) and 38 s (bands at 16 k-points) on 16 vCPUs.", "Together these used 36 vCPU-minutes."]}}